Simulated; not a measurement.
{"formula": "Cu2Au6Ge", "space_group": "C2/m", "property": "optical response and colour of a metal", "method": {"name": "r²SCAN", "program": "dft", "known_error": "In our tests on 21 metals, its reflectance near 633 nm missed the measured one by 4 percentage points in the median, but by 19 to 28 in copper, TiN and AuAl₂, and in an earlier test by 38 in VN."}, "notes": ["The spectrum is that of independent particles, without local fields or spin–orbit coupling. The free electrons' damping isn't calculated, but taken as 0.1 eV. The transitions between bands are smeared by 0.1 eV, and their lifetimes, which would smooth peaks and dips, are left out.", "A reflectance is a flat surface's at normal incidence, and the colour is that of its mirror reflection in daylight. They and ε are means over polarisations. The film is free-standing and has that mean ε, and the sunlight is AM1.5G. The sphere is far smaller than the wavelength, and a value for a range is a mean over photon energy.", "r²SCAN puts the filled d bands of Cu and Au too high, so any transitions from them begin too low, in a true metal by some tenths of an eV.", "The lowest plasmon is taken as the first energy at which ε₁ rises through zero with an ε₂ under 2, or under 5 if that zero is sharp."], "structure": {"cell": {"a": 11.576, "b": 4.007, "c": 6.554, "beta": 106.09}, "sites": [["Cu", "4i", 0.4375, 0, 0.6335], ["Au", "4i", 0.1009, 0, 0.6754], ["Au", "4i", 0.2153, 0, 0.337], ["Au", "4i", 0.3442, 0, 0.9911], ["Ge", "2a", 0, 0, 0]], "relaxed_in": "r²SCAN", "starting_structure": "a calculated one from the Alexandria database"}, "values": {"unscreened_plasma_energy_of_free_electrons_eV": 5.89, "least_unscreened_plasma_energy_over_polarisations_eV": 5.43, "polarisation_of_plasmon_and_onset": "in the direction in which the crystal conducts best", "lowest_plasmon_eV": null, "interband_onset_eV": null, "reflectance_percent": {"450 nm": 57, "550 nm": 63, "633 nm": 72, "650 nm": 74}, "permittivity_at_633_nm": {"ε1": -13, "ε2": 11}, "interband_ε2": {"0.5 eV": 148, "0.75 eV": 92, "1 eV": 44, "1.25 eV": 26, "1.5 eV": 17, "2 eV": 11, "3 eV": 9.0, "5 eV": 5.5}, "plasmonic_quality_−ε1/ε2_at_633_nm": 1.1, "colour_CIELAB": {"L*": 84, "a*": 4, "b*": 7, "C*": 8}, "sunlight_absorbed_by_an_opaque_piece_percent": 25, "daylight_through_a_10_nm_film_percent": 33, "width_of_hyperbolic_range_eV": 0.0, "absorption_of_a_small_sphere_in_water_um2_per_um3": {"400 to 700 nm": 22, "700 to 1350 nm": 2.4}, "mean_interband_ε2_from_800_to_2500_nm": 59}, "ground_state": {"method": "r²SCAN", "program": "dft", "energy_above_hull_meV_per_atom": 66, "magnetic_order": "none"}, "notes_on_the_results": {"notes": ["The free electrons' plasma energy is 5.89 eV (6.2 along b, 6.0 perpendicular to the bc plane and 5.4 along c). The plasmon is given for light polarised in the direction in which the crystal conducts best. That polarisation's ε₁ first rises through zero at 5.53 eV, but with an ε₂ of 5.1 that is too damped to count as a plasmon. That polarisation has no plasmon up to 23 eV.", "For light polarised in the direction in which the crystal conducts best, the ε₂ of the transitions between bands is already over 1 at 0.3 eV, the lowest energy that is looked at, so no onset is given.", "At 633 nm, depending on the polarisation, the reflectance runs from 70 to 76%, a contrast of 6 points.", "The absorption of a small sphere of it in water has no strong, clear peak between 0.5 and 5 eV, but rises to 79 μm² per μm³ by 5 eV. The sphere's plasmon needs ε₁ near −3.5 and a small ε₂.", "From 5.54 eV to 6.60 eV, ε₁ is negative for one polarisation and positive for another. But to count as hyperbolic it has to be larger in size than ε₂ in both, and no such range is 0.05 eV wide. Within that stretch it comes nearest at 6.00 eV, where ε is −0.48 + 4.9i at 27° from a and 0.22 + 5.2i along b."]}, "run_times": {"this_property": ["r²SCAN single point with independent-particle optics (9 atoms, 432 k-points, 130 bands, k·p interpolation between the k-points): 3.0 min on 4 vCPUs (AMD EPYC)."]}}